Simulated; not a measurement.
{"step": "W(Cp)* → W(cyclo[CCHCHCHCH])* + H*", "abbreviations": {"Cp": "cyclopentadienyl, C5H5"}, "face": "W(110)", "about": "Part of a network of reactions for the thermal atomic layer deposition of W on itself. The slab was cut from the crystal at rev-vdW-DF2's lattice (a = 3.172 Å), and is 6.7 Å thick, with its lowest 50% of atoms held. In rev-vdW-DF2's tests of this slab with Cl, CO and an adatom, a finer k-mesh than the energies' moved an energy of adsorption by up to 0.04 eV (2.1%), a wider cell (where the site was the same) by 0.010 eV (0.5%), and more held layers by 0.02 eV (0.8%), where the percentages are of those energies' mean size.", "method": "Plane-wave PAW DFT in our DFT code. rev-vdW-DF2 made the structures and vibrations, from starts that learned potentials proposed, and r²SCAN+rVV10, optB88-vdW and RPBE are single points on those structures. optB88-vdW is close kin to rev-vdW-DF2, so their agreement shows little, and RPBE has no dispersion, so it binds large fragments too weakly. A star marks what is adsorbed. Each fragment is alone in its cell on a clean face, where a film that grows is crowded and rough. Energies are electronic, with no zero-point energy unless they say so. The slab is W64, with its lowest 32 atoms held, in a cell of 1.14 nm² by 25 Å, with a dipole correction. Its k-mesh is 3×3 for structures and 3×3 for energies, which are extrapolated from a Gaussian smearing of 0.2 eV. Each energy had a search for lower electronic states. rev-vdW-DF2's also tested for a magnet, and the other methods have spin only where it found one. Wavenumbers are with the slab held still, so by the reduced mass the stretch of a bond to one of its atoms is too low, by up to about half where that atom is much the lighter. Reactants and products are each at their lowest found, and apart, from runs that aren't among those timed here. Atoms count as bonded within 1.22 times the sum of their covalent radii plus 0.1 Å, and hollows of different stacking aren't told apart.", "search": "The learned potential PET-MAD began 18 scans and 40 guesses with the bonds half made, and refined the lowest, which it also tried at 24 other places. Another learned potential climbed from 32 copies of the lowest tops. DFT tried 3 of the lowest paths, and a lower one may exist. Moves between sites and conformers are taken to be faster than the step. One calculator jumped between all these structures, which is the likely cause of any warning on its trajectory's energy.", "known_errors": ["Against 15 barriers of small molecules on Ru, Rh, Ir and NiAl, derived from measurements (three are those of functionals that match molecular beams, one of them RPBE), the mean absolute error was 0.41 eV (46% of the mean size) in rev-vdW-DF2, 0.50 (55%) in r²SCAN+rVV10, 0.35 (39%) in optB88-vdW and 0.16 (18%) in RPBE. On average rev-vdW-DF2 put the 7 from the gas 0.56 eV (77%) too low, the 5 splittings on the surface 0.29 eV (31%) too low and the 3 recombinations 0.28 eV (22%) too high. In rev-vdW-DF2, 29 differences between them of over 0.2 eV (0.87 on average) were 58% off, and 86% had the right sign. So rev-vdW-DF2 missed our pass mark (0.2 eV and 25%, with differences under 50% off and 85% right in sign). RPBE met it. Trends between faces are barely tested. No measured case had a halogen, a precursor or a large ligand, or was on Mo or a silicide.", "In all 26 whole reactions that were checked against tabulated enthalpies (of metal halides, carbonyls and RuO₄), all four methods put the way from the gaseous precursor to the film too far uphill, by a mean 1.6 to 1.9 eV a molecule (47% to 57% of the mean size). Their spread doesn't show this error, and how it's shared among the steps is unknown.", "A random 162 steps were searched again on PET-MAD alone, about three times as hard and from another seed. In rev-vdW-DF2 its top was over 0.1 eV lower (about 14% of a typical barrier) in 24, and that much higher in 11. Only 10 of the lower ones were converged saddles that lead to the products, and those were at most 0.5 eV lower.", "As a test of the program alone, VASP made r²SCAN+rVV10 single points on the same structures for 1099 steps of smaller fragments without spin. Its barriers differed from our DFT code's by a mean 0.004 eV (0.6% of their mean size), and by at most 0.03."], "outcome": "The top is a saddle that was converged on DFT's forces, with a negative curvature along its mode. DFT relaxations from its two sides gave the structures before and after it. Those could stop at 0.05 eV/Å, so either may be a shelf and no true minimum.", "top_above_the_reactants_eV": {"rev-vdW-DF2": 0.62, "r²SCAN+rVV10": 0.68, "optB88-vdW": 0.75, "RPBE": 0.93, "range": "0.31 eV, 42% of their mean size (0.13 eV without RPBE)"}, "reaction_energy_eV": {"rev-vdW-DF2": -0.4, "r²SCAN+rVV10": -0.48, "optB88-vdW": -0.18, "RPBE": 0.32, "range": "0.80 eV, 232% of their mean size (0.30 eV without RPBE)", "signs": "differ, but only by RPBE's"}, "rates": {"about": "By transition-state theory, at kT/h over the highest in free energy of the top and the two sides, with no tunnelling, diffusion or count of equivalent paths. Where two fragments meet, a constant is per site, and is to be multiplied by both coverages. The adsorbate's atoms vibrate harmonically on a rigid slab, with imaginary modes and those under 50 cm⁻¹ raised to that, which understates the entropy of what is loosely bound.", "°C": [200, 300, 400], "forward": {"rev-vdW-DF2_zero_point_change_to_the_top_eV": -0.19, "rev-vdW-DF2_prefactor_over_the_top_at_300_°C_per_s": "1.0e+12", "log10_rate_constant_per_s": {"rev-vdW-DF2": [7.4, 8.3, 8.9], "r²SCAN+rVV10": [6.8, 7.7, 8.4], "optB88-vdW": [6.0, 7.1, 7.9], "RPBE": [4.0, 5.5, 6.5], "range": [3.4, 2.8, 2.4], "range_without_RPBE": [1.4, 1.2, 1.0]}}, "backward": {"rev-vdW-DF2_zero_point_change_to_the_top_eV": 0.04, "rev-vdW-DF2_prefactor_over_the_top_at_300_°C_per_s": "1.7e+13", "log10_rate_constant_per_s": {"rev-vdW-DF2": [2.0, 4.0, 5.4], "r²SCAN+rVV10": [0.5, 2.7, 4.3], "optB88-vdW": [2.9, 4.7, 6.0], "RPBE": [6.2, 7.5, 8.4], "range": [5.7, 4.8, 4.1], "range_without_RPBE": [2.4, 2.0, 1.7]}}}, "in_rev-vdW-DF2": {"apart": {"W(Cp)*": "W to 4 W", "W(cyclo[CCHCHCHCH])*": "W to 4 W; C to 1 W (×3); C to 2 W (×2)", "H*": "H to 3 W"}, "along_the_path": {"before": {"eV_against_the_top_on_the_structures_mesh": -0.63, "parting_C2–H3_Å": 1.09, "bonded": "W to 4 W"}, "top": {"eV_against_the_top_on_the_structures_mesh": 0.0, "parting_C2–H3_Å": 1.55, "bonded": "W to 4 W; C to 1 W; H to 1 W"}, "after": {"eV_against_the_top_on_the_structures_mesh": -0.64, "parting_C2–H3_Å": 2.47, "bonded": "W to 4 W; C to 1 W; H to 3 W"}}, "at_the_top": {"bonds_to_the_slab_Å": {"W1–W(s)": [2.57, 2.57, 2.8, 2.9], "C2–W(s)": [2.22], "H3–W(s)": [1.86]}, "own_bonds_Å": {"W1–C2": 2.21, "W1–C4": 2.35, "C2–C4": 1.45, "W1–C6": 2.45, "C4–C6": 1.42, "W1–C8": 2.44, "C6–C8": 1.43, "W1–C10": 2.33, "C2–C10": 1.45, "C8–C10": 1.42}, "bader_charge_e": -0.37, "bader_charges_e": {"W1": 0.43, "C2": -0.4, "C4": -0.13, "C6": -0.13, "C8": -0.13, "C10": -0.14}, "work_function_eV": {"clean": 5.02, "with_it": 4.29}, "d_band_centre_of_the_bonded_atoms_when_clean_eV": 0.0, "largest_move_of_a_slab_atom_Å": 0.18, "wavenumbers_cm-1": "1014i 68 75 115 147 155 196 254 332 370 388 556 630 760 771 807 818 820 865 981 1022 1042 1093 1155 1266 1315 1382 1385 1565 3116 3124 3134 3143", "structure_Å": "W1 0.00 0.00 1.96; C2 1.80 -1.19 2.39; H3 3.04 -1.66 1.58; C4 0.76 -1.90 3.12; H5 0.39 -2.89 2.88; C6 0.29 -1.05 4.15; H7 -0.54 -1.26 4.82; C8 1.06 0.15 4.14; H9 0.93 1.00 4.81; C10 2.03 0.05 3.10; H11 2.80 0.78 2.86; W(s) -0.88 -1.43 0.00; W(s) -1.70 1.21 0.09; W(s) 1.88 -1.31 0.17; W(s) 1.05 1.31 0.01"}}, "doubts": ["Some of these results are doubtful; see the notes after them."], "notes_on_the_results": {"doubts": ["W(cyclo[CCHCHCHCH])* has a ring that lies on the slab, and holds its W by only one carbon, so it's well on the way to splitting."]}, "run_times": ["a search for a fragment's poses with the learned potential PET-MAD (75 atoms): 507 s on 16 vCPUs (Intel Xeon).", "a search for a step's saddles with the learned potential PET-MAD (75 atoms): 458 s on 16 vCPUs (AMD EPYC).", "rev-vdW-DF2 search for a saddle and its ends in our DFT code, with the learned potential PET-MAD choosing the steps (75 atoms): 5,180 s on 16 vCPUs (Intel Xeon).", "rev-vdW-DF2 relaxation of a slab in our DFT code (64 atoms): 78 s on 16 vCPUs (Intel Xeon).", "rev-vdW-DF2 single point on a slab in our DFT code, with a search for lower electronic states, 3 runs (64 to 75 atoms): 122 to 396 s each on 16 vCPUs (AMD EPYC, Intel Xeon).", "r²SCAN+rVV10 single point on a slab in our DFT code, with a search for lower electronic states, 2 runs (64 to 75 atoms): 151 to 315 s each on 16 vCPUs (AMD EPYC, Intel Xeon).", "optB88-vdW single point on a slab in our DFT code, with a search for lower electronic states, 2 runs (64 to 75 atoms): 45 to 61 s each on 16 vCPUs (AMD EPYC).", "RPBE single point on a slab in our DFT code, with a search for lower electronic states, 2 runs (64 to 75 atoms): 29 to 53 s each on 16 vCPUs (AMD EPYC).", "searches for saddles and their ends with a learned potential, and not DFT (75 atoms): 6 s on one shared H100.", "rev-vdW-DF2 force constants of an adsorbate by finite differences in our DFT code, 2 runs (75 atoms): 1,311 to 3,361 s each on 16 vCPUs (Intel Xeon)."]}